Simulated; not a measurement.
{"formula": "Nb6AlSb", "space_group": "Pm-3", "property": "Bader charges", "method": {"name": "r²SCAN, with Bader's analysis of the density", "program": "our DFT code", "known_error": "In our tests on over 100 crystals, our DFT code's and VASP's mean charges of an element differed by 0.01 e in the median, and by about 0.3 e at most, in perchlorates, where our DFT code's match a calculation with all the electrons."}, "notes": ["A Bader charge is not an oxidation state: in a salt it's usually smaller, and in an alloy it also counts how the atoms share the space.", "Our own script averages the atoms' charges, and gives any maximum of the density on a bond between two like atoms of a non-metal or metalloid to those atoms.", "Electrons between the atoms, as in an electride, count as an atom's unless the density has a maximum there.", "The values leave out spin–orbit coupling."], "caution": "The crystal's structure or ground state is in some doubt; see the notes after the results.", "structure": {"cell": {"a": 5.237}, "sites": [["Nb", "6f", 0.2432, 0, 0.5], ["Al", "1a", 0, 0, 0], ["Sb", "1b", 0.5, 0.5, 0.5]], "relaxed_in": "r²SCAN", "starting_structure": "a calculated one from the Materials Project"}, "values": {"mean_charges_e": {"Nb": 0.21, "Al": -0.01, "Sb": -1.23}, "mean_basin_volumes_Å3": {"Nb": 17.6, "Al": 14.7, "Sb": 23.4}}, "ground_state": {"method": "r²SCAN", "program": "our DFT code", "energy_above_hull_meV_per_atom": 27, "magnetic_order": "ferromagnetic", "kind_of_order_is_decided_in_this_method": false}, "notes_on_the_results": {"notes": ["The remaining notes are on the crystal's structure and ground state.", "The magnetic order is undecided, since the lowest states are too close to rank with confidence. DFT often gives a metal weak moments that the real one lacks, so this one's may not be real."]}, "run_times": {"this_property": ["Our DFT code, r²SCAN single point with Bader charges (8 atoms, 686 k-points, spin-polarised): 40 s on 4 vCPUs (AMD EPYC)."]}}